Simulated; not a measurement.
{"formula": "Mg4AuBi", "space_group": "P4/mmm", "property": "Bader charges", "method": {"name": "r²SCAN, with Bader's analysis of the density", "program": "our DFT code", "known_error": "In our tests on over 100 crystals, our DFT code's and VASP's mean charges of an element differed by 0.01 e in the median, and by about 0.3 e at most, in perchlorates, where our DFT code's match a calculation with all the electrons."}, "notes": ["A Bader charge is not an oxidation state: in a salt it's usually smaller, and in an alloy it also counts how the atoms share the space.", "Our own script averages the atoms' charges, and gives any maximum of the density on a bond between two like atoms of a non-metal or metalloid to those atoms.", "Electrons between the atoms, as in an electride, count as an atom's unless the density has a maximum there.", "The values leave out spin–orbit coupling."], "structure": {"cell": {"a": 4.575, "c": 7.017}, "sites": [["Mg", "4i", 0, 0.5, 0.2207], ["Au", "1a", 0, 0, 0], ["Bi", "1d", 0.5, 0.5, 0.5]], "relaxed_in": "r²SCAN", "starting_structure": "a calculated one from the Alexandria database"}, "values": {"mean_charges_e": {"Mg": 1.48, "Au": -3.52, "Bi": -2.41}, "mean_basin_volumes_Å3": {"Mg": 8.2, "Au": 55.9, "Bi": 58.1}}, "ground_state": {"method": "r²SCAN", "program": "our DFT code", "energy_above_hull_meV_per_atom": 19, "magnetic_order": "none"}, "run_times": {"this_property": ["Our DFT code, r²SCAN single point with Bader charges (6 atoms, 640 k-points): 10 s on 4 vCPUs (AMD EPYC)."]}}